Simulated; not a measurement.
{"formula": "La2Ru3Ge5", "space_group": "Ibam", "property": "orbital make-up of the electronic states", "method": {"name": "r²SCAN, with Löwdin's projections of the states", "program": "our DFT code", "known_error": "In our tests on 61 crystals, our DFT code and VASP agreed within 0.05 eV on a centre and 1 point on a share nine times in ten, but another choice of orbitals often changes a share by 10 to 60% of itself, and typically moves a centre by 0.1 eV, or by 0.3 for an early metal's d and 0.7 for a metal's p."}, "notes": ["Our DFT code projects the states on free atoms' orbitals, made orthogonal by Löwdin's method, and our own script averages over energy, so counts and shares are approximate.", "A shell's centre is the mean energy of the middle 80% of its filled states, over all its element's atoms, and its marks are the means around their 10% and 90% points. Its count includes its share of the bonds, so a formally empty shell has one too.", "Energies are from the Fermi level, and states are counted down to −12 eV, or −17 for La 5d, Ge 4s and Ge 4p. A shell may have gaps between its marks, so its centre is a mean and needn't be a level. Weight in a distant band can pull a mark far out, and the centre too.", "Densities of states are of both spins, and are converged to about 5%, except beside narrow peaks and in dips. Those at the Fermi level are averaged over about 0.1 eV, so beside a steep edge they take in its tail.", "The rest of the states lies in shells that aren't named, such as most elements' outer s, or in no orbital, as between the atoms. Most metals' empty p shells aren't projected on, so their neighbours' counts and shares take in part of that weight.", "The d shell of La is wide enough to take in part of the neighbours' states, so its weight in the filled states and at the Fermi level can be too high.", "The f shell of La is empty in the free atom, so its count is mixed in from other states, and its weight in the filled states and at the Fermi level depends much on the projection."], "caution": "The crystal's structure or ground state is in some doubt; see the notes after the results.", "structure": {"cell": {"a": 10.03, "b": 12.557, "c": 5.929}, "sites": [["La", "8j", 0.2308, 0.3643, 0], ["Ru", "4a", 0, 0, 0.25], ["Ru", "8j", 0.0946, 0.6451, 0], ["Ge", "4b", 0.5, 0, 0.25], ["Ge", "8g", 0, 0.2117, 0.25], ["Ge", "8j", 0.1669, 0.0925, 0]], "relaxed_in": "r²SCAN", "starting_structure": "a calculated one from the Materials Project"}, "values": {"filled_shells": {"La 5d": {"electrons_per_atom": 2.2, "centre_eV": -2.79, "lower_mark_eV": -8.5, "upper_mark_eV": -0.5}, "La 4f": {"electrons_per_atom": 0.2, "centre_eV": -1.83, "lower_mark_eV": -5.3, "upper_mark_eV": -0.3}, "Ru 4d": {"electrons_per_atom": 7.4, "centre_eV": -2.26, "lower_mark_eV": -4.6, "upper_mark_eV": -0.7}, "Ge 4s": {"electrons_per_atom": 1.3, "centre_eV": -8.9, "lower_mark_eV": -11.1, "upper_mark_eV": -5.0}, "Ge 4p": {"electrons_per_atom": 2.6, "centre_eV": -3.41, "lower_mark_eV": -7.9, "upper_mark_eV": -1.0}}, "states_at_the_fermi_level_per_eV_per_atom": 0.18, "mean_states_per_eV_per_atom_in_ranges_from_the_fermi_level": {"−1.5 to 0 eV": 0.79, "−0.3 to 0 eV": 0.46, "0 to 0.3 eV": 0.33, "0 to 1.5 eV": 0.42}, "shares_at_the_fermi_level_percent": {"Ru 4d": 43, "Ge 4p": 28, "La 5d": 18, "La 4f": 3, "Ge 4s": 3, "the rest": 5}, "states_at_the_fermi_level_per_eV_per_atom_of_its_element": {"La 5d": 0.16, "La 4f": 0.028, "Ru 4d": 0.26, "Ge 4s": 0.011, "Ge 4p": 0.1}}, "ground_state": {"method": "r²SCAN", "program": "our DFT code", "energy_above_hull_meV_per_atom": 14, "magnetic_order": "none"}, "notes_on_the_results": {"notes": ["Within 1.5 eV of the Fermi level the density of states, per eV and atom and averaged over about 0.1 eV, is highest (1.16) at −1.10 eV. Within 1.5 eV of the Fermi level it is lowest (0.17) at +0.05 eV.", "The remaining notes are on the crystal's structure and ground state.", "Learned potentials relaxed some other structures of this formula and put them higher, and DFT didn't calculate them, so one may still be lower."]}, "run_times": {"this_property": ["Our DFT code, r²SCAN single point with density of states (20 atoms, 7×7×7 k-mesh, 13×13×13 k-mesh for the density of states): 2.5 min on 16 vCPUs (AMD EPYC)."]}}